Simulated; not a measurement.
{"formula": "YScP", "space_group": "I4/mmm", "property": "orbital make-up of the electronic states", "method": {"name": "r²SCAN, with Löwdin's projections of the states", "program": "our DFT code", "known_error": "In our tests on 61 crystals, our DFT code and VASP agreed within 0.05 eV on a centre and 1 point on a share nine times in ten, but another choice of orbitals often changes a share by 10 to 60% of itself, and typically moves a centre by 0.1 eV, or by 0.3 for an early metal's d and 0.7 for a metal's p."}, "notes": ["Our DFT code projects the states on free atoms' orbitals, made orthogonal by Löwdin's method, and our own script averages over energy, so counts and shares are approximate.", "A shell's centre is the mean energy of the middle 80% of its filled states, over all its element's atoms, and its marks are the means around their 10% and 90% points. Its count includes its share of the bonds, so a formally empty shell has one too.", "Energies are from the Fermi level, and states are counted down to −17 eV. A shell may have gaps between its marks, so its centre is a mean and needn't be a level. Weight in a distant band can pull a mark far out, and the centre too.", "Densities of states are of both spins, and are converged to about 5%, except beside narrow peaks and in dips. Those at the Fermi level are averaged over about 0.1 eV, so beside a steep edge they take in its tail.", "The rest of the states lies in shells that aren't named, such as most elements' outer s, or in no orbital, as between the atoms. Most metals' empty p shells aren't projected on, so their neighbours' counts and shares take in part of that weight.", "The d shells of Y and Sc are wide enough to take in part of the neighbours' states, so their weight in the filled states and at the Fermi level can be too high.", "The remaining notes are on the crystal's structure and ground state.", "r²SCAN can give a metal moments that are too large, or that the real one lacks, and can choose the wrong order."], "structure": {"cell": {"a": 4.052, "c": 15.362}, "sites": [["Y", "4e", 0, 0, 0.1789], ["Sc", "4c", 0, 0.5, 0], ["P", "4e", 0, 0, 0.3725]], "relaxed_in": "r²SCAN", "starting_structure": "a calculated one from the Alexandria database"}, "values": {"filled_shells": {"Y 4d": {"electrons_per_atom": 2.2, "centre_eV": -2.24, "lower_mark_eV": null, "upper_mark_eV": -0.2}, "Sc 3d": {"electrons_per_atom": 2.0, "centre_eV": -1.63, "lower_mark_eV": -5.4, "upper_mark_eV": -0.2}, "P 3p": {"electrons_per_atom": 4.0, "centre_eV": -3.64, "lower_mark_eV": -4.8, "upper_mark_eV": -2.7}}, "states_at_the_fermi_level_per_eV_per_atom": 1.01, "mean_states_per_eV_per_atom_in_ranges_from_the_fermi_level": {"−1.5 to 0 eV": 0.58, "−0.3 to 0 eV": 0.78, "0 to 0.3 eV": 0.87, "0 to 1.5 eV": 0.7}, "shares_at_the_fermi_level_percent": {"Y 4d": 45, "Sc 3d": 42, "P 3p": 3, "the rest": 11}, "states_at_the_fermi_level_per_eV_per_atom_of_its_element": {"Y 4d": 1.35, "Sc 3d": 1.27, "P 3p": 0.077}}, "ground_state": {"method": "r²SCAN", "program": "our DFT code", "energy_above_hull_meV_per_atom": 59, "magnetic_order": "ferromagnetic"}, "notes_on_the_results": {"notes": ["Part of Y 4d lies far down, among the s bands, which pull its lower mark down to −7.2 eV, so that isn't given as a value.", "Within 1.5 eV of the Fermi level the density of states, per eV and atom and averaged over about 0.1 eV, is highest (1.04) at +0.05 eV. Within 1.5 eV of the Fermi level it is lowest (0.30) at −1.45 eV."]}, "run_times": {"this_property": ["Our DFT code, r²SCAN single point with density of states (6 atoms, 9×9×9 k-mesh, 17×17×17 k-mesh for the density of states, spin-polarised): 86 s on 16 vCPUs (AMD EPYC)."]}}